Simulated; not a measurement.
{"formula": "Zn5Bi", "space_group": "P6/mmm", "property": "plasma frequency and Fermi velocity", "method": {"name": "r²SCAN", "program": "The DFT code and BoltzTraP2 26.3.1", "known_error": "In our tests on 28 metals, its plasma frequencies missed the measured ones by 13% in the median and were mostly too high, most of all in the magnets Fe and FeSn, at 1.7 and 2.6 times the measured."}, "notes": ["BoltzTraP2 interpolated the bands from 976 irreducible k-points. The sums over the Fermi surface are at 300 K, without spin–orbit coupling. The plasma frequency is Drude's, unscreened. All electrons are taken to have one mean free path λ, which isn't calculated. Correlations that make electrons heavier are left out."], "structure": {"cell": {"a": 5.407, "c": 4.207}, "sites": [["Zn", "2c", "1/3", "2/3", 0], ["Zn", "3g", 0.5, 0, 0.5], ["Bi", "1a", 0, 0, 0]], "relaxed_in": "r²SCAN", "starting_structure": "a calculated one from the Alexandria database"}, "values": {"plasma_frequency_eV": 8.11, "rms_fermi_velocity_1e5_m_per_s": 11.9, "resistivity_times_mean_free_path_1e-16_ohm_m2": 9.44, "lowest_plasma_frequency_eV": 7.39, "highest_plasma_frequency_eV": 8.45, "resistivity_times_mean_free_path_along_best_axis_1e-16_ohm_m2": 8.73, "resistivity_times_mean_free_path_along_worst_axis_1e-16_ohm_m2": 11.3}, "ground_state": {"method": "r²SCAN", "program": "dft", "energy_above_hull_meV_per_atom": 155, "magnetic_order": "none"}, "notes_on_the_results": {"notes": ["The plasma frequency is 8.45 eV in the ab plane and 7.39 along c, with a root mean square of 8.11. On their own k-mesh, these sums have 0.31 states per eV and atom at the Fermi level.", "The resistivity times λ is 8.73 × 10⁻¹⁶ Ω m² in the ab plane and 11.3 along c, with a harmonic mean of 9.44."]}, "run_times": {"this_property": ["r²SCAN single point with band energies, 5 runs (6 atoms, 640 k-points): from 16 s (bands at 171 k-points) to 30 s (bands at 320 k-points) on 4 vCPUs (Intel Xeon), summing to 1.9 min.", "r²SCAN single point with band energies, 2 runs (6 atoms, 640 k-points): 7 s (bands at 976 k-points) and 10 s (bands at 396 k-points) on 16 vCPUs.", "BoltzTraP2, band interpolation and Boltzmann transport, 4 runs (6 atoms): from 13 s (9 bands, 72 irreducible k-points) to 25 s (10 bands, 976 irreducible k-points) on 4 vCPUs (Intel Xeon), summing to 70 s.", "Together these used 17 vCPU-minutes."]}}